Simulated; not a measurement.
{"formula": "BaGeN2", "space_group": "I-42d", "property": "orbital make-up of the electronic states", "method": {"name": "r²SCAN, with Löwdin's projections of the states", "program": "our DFT code", "known_error": "In our tests on 61 crystals, our DFT code and VASP agreed within 0.05 eV on a centre and 1 point on a share nine times in ten, but another choice of orbitals often changes a share by 10 to 60% of itself, and typically moves a centre by 0.1 eV, or by 0.3 for an early metal's d and 0.7 for a metal's p."}, "notes": ["Our DFT code projects the states on free atoms' orbitals, made orthogonal by Löwdin's method, and our own script averages over energy, so counts and shares are approximate.", "A shell's centre is the mean energy of the middle 80% of its filled states, over all its element's atoms, and its marks are the means around their 10% and 90% points. Its count includes its share of the bonds, so a formally empty shell has one too.", "What a shell has below the lowest energy that is counted, as in the 2s bands of N, O and F, is left out, so its count can be short.", "Energies are from the valence-band top, and states are counted down to −12 eV, or −17 for Ba 5p and Ge 4s. A shell may have gaps between its marks, so its centre is a mean and needn't be a level. Weight in a distant band can pull a mark far out, and the centre too.", "The shares of the highest filled and the lowest empty state are means over any states that are degenerate with them. Those within 0.3 eV can differ, since a flatter band nearby can outweigh that state.", "The rest of the states lies in shells that aren't named, such as most elements' outer s, or in no orbital, as between the atoms. Most metals' empty p shells aren't projected on, so their neighbours' counts and shares take in part of that weight.", "The empty d shell of Ba is projected on for the shares, and not for the counts.", "The d shell of Ba is wide enough to take in part of the neighbours' states, so its weight in the filled states can be too high.", "These states are calculated without spin–orbit coupling, which would split Ba 5p.", "The remaining notes are on the crystal's structure and ground state.", "The gap in r²SCAN is typically 20 to 30% too narrow, by our tests."], "caution": "The crystal's structure or ground state is in some doubt; see the notes after the results.", "structure": {"cell": {"a": 5.818, "c": 7.453}, "sites": [["Ba", "4a", 0, 0, 0], ["Ge", "4b", 0, 0, 0.5], ["N", "8d", 0.3721, 0.25, 0.125]], "relaxed_in": "r²SCAN", "starting_structure": "a calculated one from the Alexandria database"}, "values": {"filled_shells": {"Ba 5p": {"electrons_per_atom": 5.9, "centre_eV": -12.22, "lower_mark_eV": -13.7, "upper_mark_eV": -11.2}, "Ge 4s": {"electrons_per_atom": 1.0, "centre_eV": -10.68, "lower_mark_eV": -16.2, "upper_mark_eV": -5.0}, "Ge 4p": {"electrons_per_atom": 1.3, "centre_eV": -4.0, "lower_mark_eV": -6.8, "upper_mark_eV": -1.7}, "N 2p": {"electrons_per_atom": 4.5, "centre_eV": -2.15, "lower_mark_eV": -5.9, "upper_mark_eV": -0.6}}, "shares_within_0.3_eV_of_the_valence_band_top_percent": {"N 2p": 90, "Ba 5d": 3, "Ge 4p": 1, "the rest": 6}, "shares_within_0.3_eV_of_the_conduction_band_bottom_percent": {"Ba 5d": 75, "Ge 4p": 6, "Ge 4s": 5, "N 2p": 4, "the rest": 11}, "shares_of_the_highest_filled_state_percent": {"N 2p": 93, "Ba 5d": 1, "the rest": 5}, "shares_of_the_lowest_empty_state_percent": {"Ba 5d": 73, "Ge 4s": 7, "Ge 4p": 6, "N 2p": 2, "the rest": 13}}, "ground_state": {"method": "r²SCAN", "program": "our DFT code", "energy_above_hull_meV_per_atom": 60, "magnetic_order": "none"}, "notes_on_the_results": {"notes": ["The highest energy at which Ba 5p holds most of the states is −11.55 eV, and the next band begins 1.95 eV above that.", "The remaining notes are on the crystal's structure and ground state.", "The crystal lies 60 meV per atom above another structure of this formula, one built by analogy with a form of BaSiN₂, in space group Cmce."]}, "run_times": {"this_property": ["Our DFT code, r²SCAN single point with density of states, 2 runs (8 atoms, 6×6×6 k-mesh, 14×14×14 k-mesh for the density of states): 20 to 29 s each on 16 vCPUs (Intel Xeon).", "Of these, the runs added for the analysis of the shells (methods run: r²SCAN) used 5.3 vCPU-minutes.", "Of these, the runs added for the analysis of the band edges (methods run: r²SCAN) used 7.7 vCPU-minutes.", "A calculation may also rest on runs that weren't added for it."]}}